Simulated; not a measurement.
{"formula": "KVCl5", "space_group": "Imm2", "property": "refractive index and optical absorption", "method": {"name": "r²SCAN+U+rVV10 by independent particles, moved to HSE06's gap, without excitons, local fields, phonons or spin–orbit coupling", "program": "dft", "known_error": "We have no test on magnets, and in our tests on 54 other crystals with direct gaps over 1.2 eV, it missed the refractive index measured below the gap by 3% on average."}, "notes": ["The onsets share the error of HSE06's gap. In our tests on 44 magnetic insulators of 3d metals, HSE06 missed the measured gap, mostly an edge of absorption, by 0.7 eV on average, and was usually too wide.", "The remaining notes are on the crystal's structure and ground state.", "In our tests on five chlorides and bromides, the gap in r²SCAN with a U was up to 1.5 eV too narrow.", "r²SCAN+U+rVV10 can choose the wrong magnetic order, or give one to a crystal that really has none.", "A U can give moments to a compound with one d electron that really has none, as it does the metal SrVO₃, and VO₂, whose ions really pair."], "caution": "Some of these results are doubtful; see the notes after them.", "values": {"refractive_index_at_long_wavelengths": 1.76, "electronic_permittivity": 3.09, "refractive_index_at_589_nm": 1.83, "refractive_index_at_589_nm_by_polarisation": {"along a": 1.88, "along b": 1.84, "along c": 1.78}, "birefringence_at_long_wavelengths": 0.072, "birefringence_at_589_nm": 0.101, "abbe_number": null, "onset_of_direct_absorption_at_1_per_μm_eV": 2.77, "onset_above_band_gap_eV": 0.06, "onset_of_direct_absorption_at_10_per_μm_eV": 3.54, "direct_absorption_at_589_nm_per_μm": 0, "efficiency_of_an_ideal_solar_cell_0.5_μm_thick_by_direct_absorption_percent": 4.9}, "structure": {"cell": {"a": 7.829, "b": 10.049, "c": 5.694}, "sites": [["K", "2a", 0, 0, 0], ["V", "2b", 0, 0.5, 0.0041], ["Cl", "2b", 0, 0.5, 0.6214], ["Cl", "4c", 0.2056, 0, 0.5098], ["Cl", "4d", 0, 0.2977, 0.1547]], "relaxed_in": "r²SCAN+U+rVV10 (U = 1 eV on V)", "starting_structure": "a calculated one from the Alexandria database"}, "ground_state": {"method": "r²SCAN+U+rVV10", "program": "dft", "energy_above_hull_meV_per_atom": 96, "magnetic_order": "ferromagnetic", "kind_of_order_is_decided_in_this_method": false}, "notes_on_the_results": {"notes": ["Every transition is moved up by 1.37 eV, which makes the least direct gap 2.73 eV, as in HSE06. The band gap in HSE06 is 2.71 eV, and without phonons nothing is absorbed between the two.", "The transition across r²SCAN+U+rVV10's least direct gap, at Γ, is forbidden or nearly so: its Kane energy 2|p|²/m is under 0.01 eV. The first transition at that point whose mean Kane energy is 1 eV or more lies 2.56 eV higher.", "Some polarisation reaches 1 per μm at 2.75 eV, but from 2.86 to 3.07 eV none does, and only at 3.09 eV do they all. By axis, it is first reached at 3.09 eV along a, 2.75 eV along b and 3.08 eV along c. In between, the strongest absorption falls back to 0.02 per μm, at 2.90 eV.", "Up to 10 eV, the mean ε₂, smoothed by 0.1 eV, has peaks of 1.9 at 4.4 eV, 3.5 at 5.8 eV, 2.4 at 7.1 eV and 1.1 at 8.5 eV.", "The mean index rises by 0.0742 from 656 to 486 nm, for an Abbe number of 11.2, which doesn't count, since the crystal absorbs at or near those wavelengths.", "Sunlight (AM1.5G) offers 3.9 mA/cm² above the band gap of 2.71 eV, of which a film 500 nm thick on a mirror, with no reflection at its front, absorbs 2.2. With only the radiative loss of a perfect absorber with that gap, a film's efficiency would be 4.9%. That is as uncertain as the absorption near the edge.", "The shift exceeds the gap that it corrects, so the strength of the absorption near the edge is uncertain. Where that absorption is strong, the index is uncertain too, even at long wavelengths. In a magnet one shift for all transitions is crude, and those within an ion's own shell, which colour many such crystals, are missing.", "A weaker band lies below the main absorption, and the onset at 1 per μm may be either's.", "The remaining notes are on the crystal's structure and ground state.", "The crystal's relaxation moved far from the starting structure.", "The magnetic order is undecided, since the lowest states are too close to rank with confidence.", "The gap depends on the order: in r²SCAN+U+rVV10 and on the same k-points, another state, with opposed spins and no net moment, has a gap that is 0.06 eV wider."]}, "run_times": {"this_property": ["HSE06 single point with band energies (7 atoms, 45 k-points, bands at 7 k-points, spin-polarised): 37 s on 16 vCPUs (Intel Xeon).", "r²SCAN+U+rVV10 single point with independent-particle optics (7 atoms, 192 k-points, 96-point k-mesh for the optics, 74 bands, k·p interpolation between the k-points, spin-polarised): 2.4 min on 4 vCPUs (Intel Xeon).", "r²SCAN+U+rVV10 single point with independent-particle optics (7 atoms, 192 k-points, 1 k-point for the optics, 17 empty bands, spin-polarised): 1.9 min on 4 vCPUs (Intel Xeon).", "Together these used 27 vCPU-minutes."]}}